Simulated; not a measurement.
{"series": "Ga adatoms on faces of Fe", "what_changes": "the face", "about": "These values are gathered from the members' own records, and the series may have further members that aren't given here. A pair of members is compared in the methods that have both. The methods disagree on it if two put it in opposite orders, each by more than any stated margin, and it's otherwise too close to tell if one is within that margin. Signs are counted likewise. A percentage is null where the mean size is within the margin. Agreement between methods doesn't show that they're right.", "quantities": [{"quantity": "barrier for hopping, in the easiest direction, in eV", "methods_and_checks": ["Plane-wave PAW in the DFT code. Sites and paths were searched on a learned potential that was corrected to each member's first method, and were converged in every semilocal one, while any hybrid's values are single points. A barrier for hopping is the highest saddle on the lowest route that was found from the adatom's lowest site to a copy of it, less that site's energy. On flat faces, mostly of metals, r²SCAN+rVV10's barriers have a median error of 26% against 87 measurements, which misses our mark of 20%."], "members": [{"member": "Fe(100)", "RPBE": 0.658, "r²SCAN+rVV10": 0.922}, {"member": "Fe(110)", "RPBE": 0.158, "r²SCAN+rVV10": 0.177}], "agreement": {"margin": 0.02, "r²SCAN+rVV10 against RPBE": {"on_each_member's_sign": {"agree": 2, "disagree": 0}, "on_each_pair's_order": {"agree": 1, "disagree": 0}, "mean_difference": 0.142, "mean_absolute_difference_as_percent_of_the_mean_size": 34.7, "mean_absolute_difference_in_changes_between_members_as_percent_of_their_mean_size": 49.0}}}, {"quantity": "adsorption energy, in eV", "methods_and_checks": ["Plane-wave PAW in the DFT code. Sites and paths were searched on a learned potential that was corrected to each member's first method, and were converged in every semilocal one, while any hybrid's values are single points. An adsorption energy is from the clean slab and the free atom, and is negative where the atom binds. Against 26 measured adsorption energies of metal atoms, nearly all on metals, r²SCAN+rVV10's median error is 26% (0.53 eV; always guessing the measured median gives 15%), and it binds too strongly in 21. That misses our mark of 10%."], "members": [{"member": "Fe(100)", "RPBE": -2.971, "r²SCAN+rVV10": -3.71}, {"member": "Fe(110)", "RPBE": -3.019, "r²SCAN+rVV10": -3.744}], "agreement": {"margin": 0.02, "r²SCAN+rVV10 against RPBE": {"on_each_member's_sign": {"agree": 2, "disagree": 0}, "on_each_pair's_order": {"agree": 1, "disagree": 0}, "mean_difference": -0.732, "mean_absolute_difference_as_percent_of_the_mean_size": 24.4, "mean_absolute_difference_in_changes_between_members_as_percent_of_their_mean_size": 29.2}}}]}